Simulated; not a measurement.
{"material": "amorphous Ti₆₄Y₃₆ oxide", "nominal_atomic_percent": {"O": 64.54, "Ti": 22.7, "Y": 12.77}, "how_its_cells_were_made": "The learned potential PET-MAD-S 1.6 cooled 6 melts of about 100 atoms (starting temperature 3000 to 3700 K) at 67 to 220 K/ps, with its pressure corrected to DFT's, to 45% of their starting temperature, and then to 300 K in a few ps. VASP, in r²SCAN+rVV10 without spin, then relaxed each glass's atoms and volume at 0 K. Springs kept the hot anions from pairing. So fast a quench leaves more disorder than a real glass has, and the composition may really crystallise or unmix.", "cells": 6, "density": {"method": "The volume that VASP's r²SCAN+rVV10 gave after the learned potential's quench.", "known_error": "It was 4% from the measured density (root mean square) in 45 oxide glasses and dense films.", "g_per_cm3": 4.52}, "thermal_conductivity": {"method": "Calculated by the harmonic theory of Allen and Feldman, in r²SCAN+rVV10 without spin, by our plane-wave PAW DFT code. That relaxed each cell's atoms again at its volume, to 0.003 eV/Å, and found its force constants by perturbation theory, at 500 eV and Γ. They were interpolated to 4×4×4 wavevectors, with the long-ranged forces of the Born charges. A mode's diffusivity sums its couplings to the others by the heat flux, and we gave that sum's delta function a Gaussian's standard deviation of 1.1 to 1.2 meV, which is four spacings of the lower half of the modes. The modes have Bose–Einstein statistics, and the structure is frozen at every temperature. Anharmonicity, the long free paths of sound waves, any electrons' heat and a film's interfaces are left out.", "known_error": "It usually reads low, and it failed its check on films. For about 55 bulk oxide glasses at room temperature, it gave a median 0.8 of the measured value, and 0.65 to 1.1 for eight in ten. About a quarter of those were measured as diffusivities, which we multiplied by our own heat capacities. For 19 oxide and nitride films the median was 0.8 too, but that range was 0.5 to 1.6, and it predicted the changes between one laboratory's films no better than assuming none. In–Zn and In–Ga–Zn oxides read 0.45 to 0.75, and no oxide of Hf or Zr could be checked. Other temperatures are nearly unchecked, and the cold values can be much lower still, as Si₃N₄'s was at 100 K.", "numerical_tests": "In tests on three to fourteen oxide cells each, other k-points, a higher cutoff or HSE06 moved the value at 300 K by under 2%. Twice the atoms moved Al₂O₃'s by 2%, and SiO₂'s by −1 ± 8%. VASP's force constants, with our own sum, agreed within 3% in two cells.", "cautions": ["Some of these results are doubtful; see the notes after them."], "at_300_k_w_per_m_k": 1.06, "its_standard_error_over_the_cells": 0.01, "by_cell_at_300_k_w_per_m_k": {"1": 1.12, "2": 1.04, "3": 1.02, "4": 1.06, "5": 1.04, "6": 1.09}, "thermal_diffusivity_at_300_k_mm2_per_s": 0.411, "by_temperature_w_per_m_k": {"100 K": 0.493, "150 K": 0.712, "200 K": 0.87, "250 K": 0.982, "300 K": 1.06, "400 K": 1.16, "500 K": 1.22, "600 K": 1.25}, "notes_on_the_results": {"cautions": ["In cell 1, some interpolated modes away from Γ are imaginary, and are left out."]}}, "minimum_thermal_conductivity": {"method": "Cahill and Pohl's formula, for comparison, with the speeds of sound from Voigt's averages of VASP's r²SCAN+rVV10 elastic constants. For those a learned potential proposed how the ions follow a strain.", "known_error": "For about 75 oxides and nitrides, the value at 300 K was a median 1.0 times the measured one, and 0.7 to 1.6 for eight in ten. Such cells' Young's moduli average about a fifth under the measured ones, so the speeds are probably a tenth low.", "longitudinal_and_transverse_speeds_km_per_s": [6.44, 3.33], "at_300_k_w_per_m_k": 1.2, "at_high_temperature_w_per_m_k": 1.4}, "thermodynamics": {"method": "Our harmonic sums over the same r²SCAN+rVV10 modes of our DFT code, at constant volume.", "known_error": "They weren't checked against measurements. They leave out anharmonicity, expansion, the glass transition and the configurational entropy.", "heat_capacity_j_per_g_k": {"100 K": 0.215, "150 K": 0.343, "200 K": 0.444, "250 K": 0.518, "300 K": 0.573, "400 K": 0.642, "500 K": 0.681, "600 K": 0.705}, "vibrational_entropy_at_300_k_j_per_k_and_mole_of_atoms": 18.2, "zero_point_energy_mev_per_atom": 70.7}, "vibrations": {"method": "Our sums over the same harmonic r²SCAN+rVV10 modes and Allen–Feldman diffusivities of our DFT code, with the cells pooled. A participation ratio is 1 where all atoms share a mode's energy equally.", "known_error": "They weren't checked against measurements. In four cells of various glasses, VASP's wavenumbers agreed within about 5 cm⁻¹ (root mean square). So small a cell describes the lowest band poorly, and overstates a localised mode's participation ratio.", "columns": ["per cent of the modes", "their mean diffusivity in mm²/s", "per cent of the conductivity at 300 K", "their mean participation ratio at Γ", "per cent of the infrared intensity at Γ, by the Born charges of every cell"], "by_wavenumber_per_cm": {"0 to 50": [0.8, 1.54, 3.9, 0.17, 0.0], "50 to 100": [4.8, 0.669, 10.3, 0.27, 0.8], "100 to 150": [8.3, 0.523, 13.8, 0.29, 2.1], "150 to 200": [9.1, 0.472, 13.2, 0.4, 4.2], "200 to 250": [9.2, 0.427, 11.7, 0.46, 7.3], "250 to 300": [8.9, 0.385, 9.7, 0.47, 7.9], "300 to 350": [8.4, 0.356, 8.0, 0.46, 10.2], "350 to 400": [8.1, 0.326, 6.7, 0.44, 11.9], "400 to 450": [7.4, 0.312, 5.4, 0.4, 10.2], "450 to 500": [7.1, 0.293, 4.5, 0.38, 11.1], "500 to 550": [6.0, 0.291, 3.5, 0.34, 8.9], "550 to 600": [5.1, 0.292, 2.7, 0.33, 7.2], "600 to 650": [4.3, 0.319, 2.2, 0.31, 6.6], "650 to 700": [3.3, 0.333, 1.6, 0.32, 4.4], "700 to 750": [2.6, 0.319, 1.1, 0.27, 2.6], "750 to 800": [3.2, 0.277, 1.0, 0.23, 2.5], "800 to 850": [2.2, 0.244, 0.5, 0.16, 1.2], "850 to 900": [0.8, 0.177, 0.1, 0.08, 0.9], "900 to 950": [0.2, 0.106, 0.0, 0.05, 0.1]}}, "dielectric_response": {"method": "Perturbation theory in r²SCAN+rVV10 by our DFT code, on a shifted 2×2×2 mesh, with the ions' part from the harmonic modes at Γ. One soft mode can dominate that part in a cell, so these are medians over every cell.", "known_error": "These weren't themselves checked against measurements. In 356 oxide cells both constants were a median 2% above those of a method in VASP, whose static constant erred by about 25% against measured oxides. That one was 1.6 to 1.8 times too high for five of nine films with much La or Zr, and only 0.4 to 0.6 of the four highest measured constants, those of Nb₂O₅, SrTa₂O₆, LaLuO₃ and a bismuth borate.", "electronic_dielectric_constant": 4.87, "static_dielectric_constant": 23.8, "mean_born_charges_e": {"O": -2.52, "Ti": 4.88, "Y": 4.07}}, "notes_on_the_results": {"remarks": ["1 of the 6 melts showed Bragg peaks at first, and ended amorphous only when cooled again, faster."]}, "run_times": ["r²SCAN+rVV10 relaxation, perturbation theory with a field and Allen–Feldman sums in our DFT code, 6 runs (96 to 104 atoms): 461 to 645 s each on 16 vCPUs (AMD EPYC)."]}